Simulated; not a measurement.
{"formula": "Zn2GeSiN4", "space_group": "P2_1", "property": "doping limits", "method": {"name": "r²SCAN supercells of the charged native defects, at one k-point, corrected for their size, and set against HSE06's band edges", "program": "VASP 6.6.1, with our DFT code for the band edges and the permittivity, and pydefect 0.10.1 for the correction", "known_error": "Where two crystals' limits differed by 0.75 eV or more, the one with the lower value had reached the higher measured carrier density in 26 of 26 p-type pairs, mostly against three oxides, and 36 of 47 n-type ones, and in wide gaps the limits can be too hopeful by 0.7 eV or more."}, "notes": ["The limits are from vacancies of Zn, Ge, Si and N; interstitial Zn, Ge, Si and N; the antisites N on Zn, N on Si, N on Ge, Zn on N, Si on N, Si on Zn, Ge on N, Ge on Zn, Zn on Si, Zn on Ge and Ge on Si. Of the sites of N, only three were calculated. Net charges are in brackets, with any spin. With its electrons paired, each is taken at its usual charges, or, if it has none, at growing charges of both signs, up to one that is too great for it, and beyond 4 only as far as its ions' full charges lead. Unpaired electrons are tried where one of those states has a level for them. A listed state needn't be the defect's stable one anywhere in the gap, and at a high charge may include carriers that the host traps beside it. The supercell has 64 atoms, and its images lie 9.7 Å apart. There, at one mean-value k-point, away from Γ, VASP relaxed 250 defect structures with PBEsol, and then, with r²SCAN, each defect's best at each charge that it held. A relaxation stops, often at its first step in the second functional, once it is predicted to gain under 4 meV more in the first or 8 meV in the second, and that gain is counted. One that runs out of steps may have up to 50 meV left. The size correction (after Kumagai and Oba) uses a static permittivity of 9.3 to 10.1 by axis.", "A limit is the Fermi level at which the first of these native defects costs nothing, and says nothing of whether a dopant dissolves or is shallow.", "The remaining notes are on the crystal's structure and ground state.", "The gap in r²SCAN is typically 20 to 30% too narrow, by our tests."], "caution": "Some of these results are doubtful; see the notes after them.", "structure": {"cell": {"a": 5.343, "b": 5.098, "c": 6.342, "beta": 90.25}, "sites": [["Zn", "2a", 0.0787, 0, 0.3721], ["Zn", "2a", 0.4106, 0.5009, 0.8788], ["Ge", "2a", 0.4245, 0.503, 0.3704], ["Si", "2a", 0.0742, -0.0011, 0.8786], ["N", "2a", 0.0573, 0.3423, 0.9035], ["N", "2a", 0.091, 0.4007, 0.3482], ["N", "2a", 0.3864, 0.8991, 0.8603], ["N", "2a", 0.4361, 0.8653, 0.3879]], "relaxed_in": "r²SCAN", "starting_structure": "a calculated one from the Materials Project"}, "values": {"host_band_gap_eV": 4.16, "p_type_limit_above_valence_band_eV": 1.45, "n_type_limit_below_conduction_band_eV": 0.55, "growth_for_these_limits": "the one that needs the least gas"}, "ground_state": {"method": "r²SCAN", "program": "our DFT code", "energy_above_hull_meV_per_atom": 6, "magnetic_order": "none"}, "notes_on_the_results": {"notes": ["Aligned by the mean electrostatic potential, HSE06's valence-band top lies 0.68 eV below r²SCAN's, and its conduction-band bottom 0.26 eV above r²SCAN's, whose gap is 3.22 eV with the supercell's settings. The chemical potentials are bounded by the crystal's competing phases, calculated in our DFT code with r²SCAN at 0 K, and by N₂ at 1000 K and 1 bar, with free energies from CODATA and the NIST-JANAF tables. Any lower form of its own formula is ignored. These energies put the crystal 6 meV per atom above its competing phases of other formulas, which is within the functional's error, so it is taken as level with them, which narrows the chemical potentials' range or fixes them.", "p-type limit: 1.45 eV, counted from the valence-band top into the gap. With the Fermi level there, Ge on Zn (2+) costs nothing. This is with chemical potentials, counted from the elements at 0 K, of 0.00 eV for Zn, 0.00 eV for Ge, −2.52 eV for Si and −0.67 eV for N, in equilibrium with elemental Ge, elemental Zn, solid ZnGeN₂ from the Materials Project and solid ZnSiN₂ from the Materials Project. By these energies the crystal can't form from N₂ at 1000 K and 1 bar (−1.03 eV for N), so the growth that needs the least of that gas is taken, whether or not it is the best. For p-type doping it is usually the worst.", "In that growth, with the Fermi level at the valence-band top, the formation energies, in the order in which the donors would pin it, are −2.89 eV for Ge on Zn (2+), −2.49 eV for Si on Zn (2+), −0.41 eV for the N vacancy (+), −0.67 eV for the N vacancy (2+, spin 1/2), −0.94 eV for the N vacancy (3+), −0.53 eV for Zn on N (3+), 0.10 eV for Ge on N (5+), 0.07 eV for interstitial Zn (2+), 0.48 eV for Zn on N (5+), 0.46 eV for Zn on N (4+, spin 1/2), 0.67 eV for Ge on N (4+, spin 1/2), 1.10 eV for Si on N (6+, spin 1/2), 0.84 eV for interstitial Ge (4+), 0.91 eV for interstitial Si (4+), 2.29 eV for Si on N (7+), 2.11 eV for Si on N (5+), 0.53 eV for Ge on Zn (+, spin 1/2), 1.10 eV for Zn on N (2+, spin 1/2), 1.65 eV for Ge on N (3+), 1.81 eV for interstitial Ge (3+, spin 1/2), 2.77 eV for Si on N (4+, spin 1/2), 2.11 eV for interstitial N (3+), 2.31 eV for interstitial Si (3+, spin 1/2), 2.01 eV for interstitial N (2+, spin 1/2), 3.41 eV for Si on N (3+), 2.36 eV for Ge on N (2+, spin 1/2), 4.73 eV for N on Zn (4+, spin 1/2), 3.06 eV for interstitial Ge (2+), 4.70 eV for N on Zn (3+), 6.06 eV for N on Ge (3+), 4.50 eV for N on Ge (2+, spin 1/2), 4.82 eV for N on Zn (2+, spin 1/2), 4.82 eV for Si on N (2+, spin 1/2), 3.15 eV for Zn on N (+), 3.47 eV for interstitial N (+), 3.50 eV for Ge on N (+, spin 1), 5.62 eV for interstitial Ge (+, spin 1/2), 5.79 eV for N on Si (+), 5.79 eV for N on Ge (+), 5.93 eV for N on Zn (+) and 5.96 eV for Si on N (+, spin 1). Where a defect costs more at a greater charge, by these energies it never takes that charge with the Fermi level in the gap. Ge on Zn (2+) has 4 N at 1.89 to 1.92 Å, where Zn had 4 N at 2.01 to 2.06 Å.", "n-type limit: 0.55 eV, counted from the conduction-band bottom into the gap. With the Fermi level there, Zn on Ge (2−) costs nothing. This is in the same growth.", "In that growth, with the Fermi level at the conduction-band bottom, the formation energies, in the order in which the acceptors would pin it, are −1.11 eV for Zn on Ge (2−), −0.83 eV for Zn on Si (2−), −0.03 eV for the Zn vacancy (2−), 2.88 eV for the Ge vacancy (4−), 3.31 eV for the Si vacancy (4−), 2.88 eV for the N vacancy (3−), 2.13 eV for the N vacancy (2−, spin 1/2), 1.08 eV for Zn on Ge (−, spin 1/2), 3.38 eV for the Ge vacancy (3−, spin 1/2), 3.74 eV for the Si vacancy (3−, spin 1/2), 1.27 eV for Zn on Si (−, spin 1/2), 1.58 eV for the N vacancy (−), 5.19 eV for interstitial N (3−), 5.39 eV for N on Zn (3−), 9.64 eV for N on Ge (5−), 7.74 eV for N on Ge (4−, spin 1/2), 6.03 eV for Ge on N (3−), 10.09 eV for N on Si (5−), 8.16 eV for N on Si (4−, spin 1/2), 6.45 eV for Zn on N (3−), 6.78 eV for N on Ge (3−), 4.91 eV for N on Zn (2−, spin 1/2), 7.49 eV for N on Si (3−), 5.13 eV for interstitial N (2−, spin 1/2), 5.66 eV for N on Ge (2−, spin 1/2), 5.68 eV for Zn on N (2−, spin 1/2), 3.12 eV for the Zn vacancy (−, spin 1/2), 9.52 eV for Si on N (3−), 6.70 eV for N on Si (2−, spin 1/2), 3.96 eV for Ge on N (−), 4.04 eV for interstitial N (−), 8.67 eV for Si on N (2−, spin 1/2), 5.55 eV for Zn on N (−), 6.19 eV for N on Zn (−), 6.22 eV for Si on N (−), 6.46 eV for N on Ge (−) and 6.97 eV for N on Si (−). Where a defect costs more at a greater charge, by these energies it never takes that charge with the Fermi level in the gap. Zn on Ge (2−) has 4 N at 1.98 Å, where Ge had 4 N at 1.85 Å.", "HSE06 often falls short in a gap this wide. DD-RSH-CAM, a hybrid whose exact exchange follows the crystal's screening in r²SCAN, puts the band edges 4.8 eV apart, by our DFT code and without spin–orbit coupling. With its edges in place of HSE06's, the same defects would give a p-type limit of 1.97 eV and an n-type limit of 0.67 eV. In our tests on four oxides and nitrides, published n-type limits lay within about 0.2 eV of DD-RSH-CAM's, and three p-type ones between the two hybrids'.", "N on Si (3+), N on Si (2+), Ge on N (7+) and Ge on N (6+) are left out, since each doesn't hold that charge here, and takes electrons from the valence band or from distant atoms. N on Zn (5−), N on Zn (4−), N on Si (7−), N on Si (6−), N on Ge (7−), N on Ge (6−), Ge on N (2−), Ge on Si (2−) and Ge on Si (−) are left out, since each doesn't hold that charge here, and gives electrons to the conduction band or to distant atoms. Whether a defect holds a charge was tested only in PBEsol or r²SCAN, so a state that is left out might be held with the Fermi level between r²SCAN's band edge and HSE06's. A hole or an electron in a wide orbital that is made of a band's own states is taken to move with that band's edge from r²SCAN to HSE06. The formation energies above include that change, which is 1.36 eV for N on Ge (3+) and 0.68 eV for the Zn vacancy (−, spin 1/2)."]}, "run_times": {"this_property": ["Our DFT code, r²SCAN single point (16 atoms, 54 k-points): 17 s on 4 vCPUs (Intel Xeon Platinum 8259CL).", "Our DFT code, HSE06 single point with band energies (16 atoms, 36 k-points, bands at 3 k-points): 67 s on 16 vCPUs (Intel Xeon).", "Our DFT code, r²SCAN single point with band energies (16 atoms, 108 k-points, bands at 4 k-points): 25 s on 4 vCPUs (Intel Xeon 6975P-C).", "Our DFT code, r²SCAN DFPT Γ-point phonons, permittivity and Born charges with their ground state (16 atoms, 54 k-points, further k-points of its own for the field's response): 1.7 min on 4 vCPUs (Intel Xeon 6975P-C).", "pydefect, finite-size charge corrections, 332 runs: 1 to 5 s each on 4 vCPUs, summing to 11 min.", "Our DFT code, r²SCAN DFPT permittivity and Born charges with their ground state (16 atoms, 54 k-points, further k-points of its own for the field's response): 38 s on 4 vCPUs (Intel Xeon 6975P-C).", "Our DFT code, RPA@r²SCAN dielectric matrix at one q-point with its ground state (16 atoms, 4 k-points, 720 empty bands, 150 eV screening cutoff): 21 s on 16 vCPUs (AMD EPYC).", "Our DFT code, DD-RSH-CAM single point (16 atoms, 36 k-points): 51 s on 16 vCPUs (AMD EPYC).", "Our DFT code, DD-RSH-CAM's screened stand-in single point with band energies (16 atoms, 36 k-points, bands at 3 k-points): 53 s on 16 vCPUs (AMD EPYC).", "Its runs, timed or not, include those on the perfect crystal, and any on an element, but not those behind its hull of competing phases."]}}